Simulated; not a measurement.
{"subject": "A step of wet etching: the Si–Si bond of SiH(SiH₃)₂–SiH₃, attacked in water by F⁻ with NH₄⁺, with 3 further water molecules", "context": "The cluster is a free molecule that stands for one site of silicon, with no lattice to hold it. The etchant is met in ammonium fluoride. Clusters and etchants are crossed systematically, so this needn't be a workable etch, and one step's rate isn't a film's etch rate.", "cluster_smiles": "[SiH3][SiH:1]([SiH3])[SiH3:2]", "etchant_smiles": "[F-:3].[NH4+]", "numbered_atoms": "1 is the centre, 2 leaves it, and 3 or an atom like it attacks. Protons on N, O, S and halogens are free to move, so the names are of the starting forms.", "total_charge": 0, "method": {"search": "A learned potential (OrbMol-v2), with a correction for the solvent that we fitted to DFT, searched at random for the complexes, intermediates and saddles, with protons passing directly or by way of the other molecules. It kept only paths on which the named etchant breaks the named bond, though a water may bind the centre too, and which leave the cluster's other bonds whole. So an attack by another of the molecules, on another bond or on a capping group may be faster. Most of that search ran on a quicker network that we taught to copy the potential, which then refined the lowest. All structures are closed shells, so no path by way of radicals, or of the solid's own electrons and holes, was searched.", "structures_and_vibrations": "B3LYP-D4 in PySCF, in a C-PCM continuum of water with SMD's radii (but at least 2 Å for metals), then converged the lowest candidates, followed each saddle downhill to both its ends by relaxations in short steps, and gave the vibrations, by differences of its forces. Its basis is def2-SVP on H to F, and def2-TZVP on heavier atoms without the main groups' f functions, with diffuse functions on N, chalcogens and halogens. Every structure, vibration and energy here is from DFT or beyond. ", "energies": "Final energies are single points by PySCF, in the def2-TZVPD basis with density fitting, in SMD's continuum of water at 25 °C, with SMD18's radii for Br and I and at least 2 Å for each metal. Elements past Kr have def2's scalar-relativistic core potentials, and there is no other relativity, no spin–orbit coupling and no counterpoise correction. The second continuum is C-PCM, with 1.2 times the van der Waals radii (1.32 Å for H, and at least 2.4 Å for metals) and no surface tensions. The values in a vacuum are on the same structures. There most ions with two or more negative charges don't bind their last electrons, which only the basis holds in. CCSD(T) is a composite estimate of its basis limit in a vacuum, with ωB97M-V's solvation energy added: Hartree–Fock in quadruple zeta, MP2's correlation extrapolated from triple and quadruple zeta (both by PySCF), and Psi4's DLPNO-CCSD(T) less its local MP2 in triple zeta, with its normal cut-offs, but for a tight one on pairs and looser ones on triples. The bases are jun-cc-pV(n+d)Z for H, B to F and Al to Cl, cc-pwCVnZ for the d block, and aug-cc-pwCVnZ less its highest diffuse shell for the heavier p block, with core potentials from Cu on. The d block's outer cores and the heavier p block's d shells are correlated, and other cores are frozen. On 14 small reactions of ours, the local approximation was 0.014 eV (0.6% of their mean size) from canonical CCSD(T) on average, and at most 0.04 eV (3%), and bound every complex a little too weakly.", "charges_and_bond_orders": "Charges, Wiberg's bond orders (both in intrinsic atomic orbitals) and frontier levels are ωB97M-V's in SMD. Atoms are numbered by their lines in that point's own structure, and angles are in degrees.", "free_energies": "A free energy adds to each method's energy the zero-point and thermal terms of a rigid rotor and harmonic oscillator, with Grimme's free-rotor entropy for soft modes, at 1 mol/L. Each state is the lowest arrangement that was found for it, with no symmetry number or entropy of conformers, so values are for one bond. Changes of conformer and of hydrogen bonds, the moves of protons away from an intermediate's centre or within the reactants' and products' complexes, and a metal's uptake of water are all taken to be fast.", "barriers_and_rates": "The barrier is the largest rise in free energy along the path, from the separate reactants, their complex, or any intermediate that is reached before that rise's top. B3LYP-D4, with estimated thermal terms, judges which minima off the path are so reached. But where such a minimum seemed deep enough to raise the barrier, and its way in lay within about 30 kJ/mol of that top, ωB97M-V at 25 °C settles it for all methods. Every method's barrier is along the path that is lowest by ωB97M-V, which needn't be its own lowest. Rates are Eyring's, with no tunnelling or recrossing. The continuum is that of pure water at 25 °C at every temperature, which is a rough stand-in for a hot or concentrated bath, and its own entropy is counted in the energy. Bringing molecules together costs a gas's entropy here, so a barrier from the separate reactants probably grows too fast with temperature, by roughly 15 kJ/mol in 100 K, and these rates give no reliable activation energy."}, "known_errors": "These calculations missed their check against measurements, in every method. On 31 measured rates of molecules in water, ωB97M-V's barriers are 13 kJ/mol (17%) off on average, which is over a hundredfold in rate. It orders 49 of 53 clearly different pairs of molecules' rates rightly, but its differences are about as far off as the measured ones are large. Against 19 etch rates of Si, Ge and their compounds, each taken as one site's barrier, it's 27 kJ/mol (30%) off, and orders only 16 of 21 clear pairs rightly, so it doesn't predict selectivities. Its 22 activation energies are 30 kJ/mol (51%) too low on average. No molecule tested an oxidation, fluoride's attack on Si, or any bond of Si or Ge but Si–O, and nothing tested HfO₂, ZrO₂, a low-k film or any III–V compound but AlN. For Si–Si and Si–H bonds, ωB97M-V's barriers are 4 kJ/mol (5%) off on average against five etch rates of silicon, in baths with no oxidant. In our own tests, three new searches in place of the one, with an earlier and less thorough way of following them up, moved 102 barriers by 4 kJ/mol (6%) on average, 13 of them by over 10, and by at most 26. Converging and vibrating the structures again in a triple-zeta basis on every atom moved 21 smaller cases' barriers by 1.2 kJ/mol (1.4%) on average, and by at most 4. The forces leave out the grid's response. Adding it, on a finer grid, moved 34 structures' free energies by 0.3 kJ/mol on average (0.4% of a typical barrier), and by at most 3.", "separate_reactants": {"about": "The zero of every level is the cluster alone at 1 mol/L, and the etchant together with its waters at 1 mol/L, each in the continuum. That leaves out the coming together of F⁻ and NH₄⁺ from a dilute bath, whose free energy is −6 kJ/mol by ωB97M-V at 1 mol/L, from three waters round each. The etchant's waters are arranged as in a further search, for forms with fewer hydrogen bonds, whose softer vibrations lower the free energy. ", "cluster": {"centre": "Si2", "centre's_charge": -0.0, "centre's_neighbours": [{"atoms": "Si2–Si4", "group": "SiH₃, which leaves", "length_ang": 2.346, "bond_order": 1.0, "charge": 0.41}, {"atoms": "Si2–Si1", "group": "SiH₃", "length_ang": 2.346, "bond_order": 1.0, "charge": 0.41, "angle_from_the_leaving_atom": 110}, {"atoms": "Si2–Si3", "group": "SiH₃", "length_ang": 2.346, "bond_order": 1.0, "charge": 0.41, "angle_from_the_leaving_atom": 110}, {"atoms": "Si2–H8", "group": "H", "length_ang": 1.491, "bond_order": 0.96, "charge": -0.09, "angle_from_the_leaving_atom": 109}], "highest_filled_eV": -9.767, "lowest_empty_eV": 1.078}, "etchant_with_its_waters": {"molecules": "F⁻ + NH₄⁺ + 3 H₂O", "highest_filled_eV": -11.274, "imaginary_modes_counted_as_real_per_cm": ["50i", "33i", "23i", "15i"]}}, "mechanism": "associative: the centre takes a new group, and the bond breaks afterwards", "lowest_path_found": [{"point": "the reactants' complex", "molecules": "Si₄H₁₀ + F⁻ + NH₄⁺ + 3 H₂O", "free_energy_at_25_C_kJ_per_mol": {"ωB97M-V": 35.4, "PBE0-D3(BJ)": 38.6, "r²SCAN-D4": 36.8, "LC-ωPBE-D3(BJ)": 39.1, "ωB97M-V in C-PCM": 37.8}, "energy_without_thermal_terms_by_ωB97M-V_kJ_per_mol": -37.1, "centre": "Si2", "centre's_charge": 0.02, "centre's_neighbours": [{"atoms": "Si2–Si4", "group": "SiH₃, which leaves", "length_ang": 2.345, "bond_order": 1.0, "charge": 0.42}, {"atoms": "Si2–Si1", "group": "SiH₃", "length_ang": 2.345, "bond_order": 1.0, "charge": 0.43, "angle_from_the_leaving_atom": 111}, {"atoms": "Si2–Si3", "group": "SiH₃", "length_ang": 2.348, "bond_order": 1.0, "charge": 0.42, "angle_from_the_leaving_atom": 111}, {"atoms": "Si2–H13", "group": "H", "length_ang": 1.497, "bond_order": 0.94, "charge": -0.12, "angle_from_the_leaving_atom": 108}]}, {"point": "saddle 1", "what": "Between the two ends of its descents, Si2–F5 forms.", "unstable_mode_per_cm": "99i", "that_mode_mostly_changes": ["Si2–F5"], "free_energy_at_25_C_kJ_per_mol": {"ωB97M-V": 81.6, "PBE0-D3(BJ)": 82.9, "r²SCAN-D4": 84.0, "LC-ωPBE-D3(BJ)": 89.9, "ωB97M-V in C-PCM": 76.4}, "energy_without_thermal_terms_by_ωB97M-V_kJ_per_mol": 7.9, "centre": "Si2", "centre's_charge": 0.24, "centre's_neighbours": [{"atoms": "Si2–Si4", "group": "SiH₃, which leaves", "length_ang": 2.342, "bond_order": 0.98, "charge": 0.37}, {"atoms": "Si2–Si1", "group": "SiH₃", "length_ang": 2.419, "bond_order": 0.88, "charge": 0.24, "angle_from_the_leaving_atom": 95}, {"atoms": "Si2–Si3", "group": "SiH₃", "length_ang": 2.345, "bond_order": 0.98, "charge": 0.38, "angle_from_the_leaving_atom": 118}, {"atoms": "Si2–F5", "group": "F", "length_ang": 2.144, "bond_order": 0.16, "charge": -0.72, "hydrogen_bonds_accepted": 1, "angle_from_the_leaving_atom": 86}, {"atoms": "Si2–H13", "group": "H", "length_ang": 1.487, "bond_order": 0.93, "charge": -0.12, "angle_from_the_leaving_atom": 119}], "other_imaginary_modes_counted_as_real_per_cm": ["25i"]}, {"point": "intermediate 1", "what": "an adduct", "molecules": "Si₄H₁₀F⁻ + NH₄⁺ + 3 H₂O", "free_energy_at_25_C_kJ_per_mol": {"ωB97M-V": 71.8, "PBE0-D3(BJ)": 73.1, "r²SCAN-D4": 74.5, "LC-ωPBE-D3(BJ)": 82.5, "ωB97M-V in C-PCM": 66.5}, "energy_without_thermal_terms_by_ωB97M-V_kJ_per_mol": -0.4, "centre": "Si2", "centre's_charge": 0.35, "centre's_neighbours": [{"atoms": "Si2–Si4", "group": "SiH₃, which leaves", "length_ang": 2.344, "bond_order": 0.97, "charge": 0.34}, {"atoms": "Si2–Si1", "group": "SiH₃", "length_ang": 2.479, "bond_order": 0.8, "charge": 0.18, "angle_from_the_leaving_atom": 90}, {"atoms": "Si2–Si3", "group": "SiH₃", "length_ang": 2.344, "bond_order": 0.97, "charge": 0.34, "angle_from_the_leaving_atom": 118}, {"atoms": "Si2–F5", "group": "F", "length_ang": 1.912, "bond_order": 0.26, "charge": -0.68, "hydrogen_bonds_accepted": 1, "angle_from_the_leaving_atom": 91}, {"atoms": "Si2–H13", "group": "H", "length_ang": 1.492, "bond_order": 0.9, "charge": -0.14, "angle_from_the_leaving_atom": 121}], "imaginary_modes_counted_as_real_per_cm": ["17i"]}, {"point": "saddle 2", "what": "Between the two ends of its descents, Si2–O8 forms and Si2–Si4 breaks.", "unstable_mode_per_cm": "70i", "that_mode_mostly_changes": ["Si2–O8"], "free_energy_at_25_C_kJ_per_mol": {"ωB97M-V": 130.6, "PBE0-D3(BJ)": 141.7, "r²SCAN-D4": 142.0, "LC-ωPBE-D3(BJ)": 153.2, "ωB97M-V in C-PCM": 124.9}, "energy_without_thermal_terms_by_ωB97M-V_kJ_per_mol": 65.0, "centre": "Si2", "centre's_charge": 0.68, "centre's_neighbours": [{"atoms": "Si2–Si4", "group": "SiH₃, which leaves", "length_ang": 4.101, "bond_order": 0, "charge": -0.27}, {"atoms": "Si2–Si1", "group": "SiH₃", "length_ang": 2.352, "bond_order": 0.98, "charge": 0.36, "angle_from_the_leaving_atom": 64}, {"atoms": "Si2–Si3", "group": "SiH₃", "length_ang": 2.351, "bond_order": 0.98, "charge": 0.38, "angle_from_the_leaving_atom": 63}, {"atoms": "Si2–F5", "group": "F", "length_ang": 1.677, "bond_order": 0.55, "charge": -0.59, "hydrogen_bonds_accepted": 1, "angle_from_the_leaving_atom": 142}, {"atoms": "Si2–O8", "group": "OH₂", "length_ang": 3.173, "bond_order": 0.04, "charge": -0.78, "hydrogen_bonds_accepted": 1, "angle_from_the_leaving_atom": 52}, {"atoms": "Si2–H13", "group": "H", "length_ang": 1.483, "bond_order": 0.93, "charge": -0.14, "angle_from_the_leaving_atom": 116}]}, {"point": "intermediate 2", "what": "an intermediate with the bond broken and a new group on the centre", "molecules": "Si₃H₉OF + SiH₃⁻ + NH₄⁺ + 2 H₂O", "free_energy_at_25_C_kJ_per_mol": {"ωB97M-V": 124.5, "PBE0-D3(BJ)": 140.5, "r²SCAN-D4": 138.7, "LC-ωPBE-D3(BJ)": 150.8, "ωB97M-V in C-PCM": 118.4}, "energy_without_thermal_terms_by_ωB97M-V_kJ_per_mol": 51.6, "centre": "Si2", "centre's_charge": 0.72, "centre's_neighbours": [{"atoms": "Si2–Si4", "group": "SiH₃, which leaves", "length_ang": 4.437, "bond_order": 0, "charge": -0.29}, {"atoms": "Si2–Si1", "group": "SiH₃", "length_ang": 2.347, "bond_order": 0.97, "charge": 0.37, "angle_from_the_leaving_atom": 65}, {"atoms": "Si2–Si3", "group": "SiH₃", "length_ang": 2.351, "bond_order": 0.97, "charge": 0.36, "angle_from_the_leaving_atom": 61}, {"atoms": "Si2–F5", "group": "F", "length_ang": 1.699, "bond_order": 0.5, "charge": -0.64, "hydrogen_bonds_accepted": 0, "angle_from_the_leaving_atom": 104}, {"atoms": "Si2–O8", "group": "OH₂", "length_ang": 2.385, "bond_order": 0.19, "charge": -0.77, "hydrogen_bonds_accepted": 0, "angle_from_the_leaving_atom": 81}, {"atoms": "Si2–H13", "group": "H", "length_ang": 1.482, "bond_order": 0.92, "charge": -0.15, "angle_from_the_leaving_atom": 157}]}, {"point": "saddle 3", "what": "Between the two ends of its descents, H26 moves from O8 to Si4.", "unstable_mode_per_cm": "318i", "that_mode_mostly_changes": ["Si4–H26", "O8–H26"], "free_energy_at_25_C_kJ_per_mol": {"ωB97M-V": 125.3, "PBE0-D3(BJ)": 136.2, "r²SCAN-D4": 130.0, "LC-ωPBE-D3(BJ)": 144.8, "ωB97M-V in C-PCM": 118.1}, "energy_without_thermal_terms_by_ωB97M-V_kJ_per_mol": 61.9, "centre": "Si2", "centre's_charge": 0.68, "centre's_neighbours": [{"atoms": "Si2–Si4", "group": "SiH₃, which leaves", "length_ang": 4.282, "bond_order": 0, "charge": -0.14}, {"atoms": "Si2–Si1", "group": "SiH₃", "length_ang": 2.352, "bond_order": 0.97, "charge": 0.35, "angle_from_the_leaving_atom": 70}, {"atoms": "Si2–Si3", "group": "SiH₃", "length_ang": 2.351, "bond_order": 0.97, "charge": 0.37, "angle_from_the_leaving_atom": 68}, {"atoms": "Si2–F5", "group": "F", "length_ang": 1.765, "bond_order": 0.43, "charge": -0.63, "hydrogen_bonds_accepted": 1, "angle_from_the_leaving_atom": 141}, {"atoms": "Si2–O8", "group": "OH₂", "length_ang": 2.107, "bond_order": 0.3, "charge": -0.73, "hydrogen_bonds_accepted": 1, "angle_from_the_leaving_atom": 43}, {"atoms": "Si2–H13", "group": "H", "length_ang": 1.48, "bond_order": 0.92, "charge": -0.15, "angle_from_the_leaving_atom": 126}], "other_changing_bonds": [{"atoms": "Si4–H26", "length_ang": 1.992, "bond_order": 0.39}, {"atoms": "O8–H26", "length_ang": 1.122, "bond_order": 0.52}]}, {"point": "the products' complex", "molecules": "Si₃H₈OF⁻ + SiH₄ + NH₄⁺ + 2 H₂O", "free_energy_at_25_C_kJ_per_mol": {"ωB97M-V": -6.7, "PBE0-D3(BJ)": 20.6, "r²SCAN-D4": 8.7, "LC-ωPBE-D3(BJ)": 11.2, "ωB97M-V in C-PCM": -12.5}, "energy_without_thermal_terms_by_ωB97M-V_kJ_per_mol": -73.1, "centre": "Si2", "centre's_charge": 0.74, "centre's_neighbours": [{"atoms": "Si2–Si4", "group": "SiH₄, which leaves", "length_ang": 4.478, "bond_order": 0, "charge": 0.57}, {"atoms": "Si2–Si1", "group": "SiH₃", "length_ang": 2.357, "bond_order": 0.94, "charge": 0.31}, {"atoms": "Si2–Si3", "group": "SiH₃", "length_ang": 2.351, "bond_order": 0.95, "charge": 0.34}, {"atoms": "Si2–F5", "group": "F", "length_ang": 1.925, "bond_order": 0.32, "charge": -0.67, "hydrogen_bonds_accepted": 1}, {"atoms": "Si2–O8", "group": "OH", "length_ang": 1.801, "bond_order": 0.53, "charge": -0.91, "hydrogen_bonds_accepted": 1}, {"atoms": "Si2–H13", "group": "H", "length_ang": 1.485, "bond_order": 0.9, "charge": -0.17}], "imaginary_modes_counted_as_real_per_cm": ["26i", "16i"]}], "barrier": {"at_25_C_kJ_per_mol": {"ωB97M-V": 130.6, "PBE0-D3(BJ)": 141.7, "r²SCAN-D4": 142.0, "LC-ωPBE-D3(BJ)": 153.2, "ωB97M-V in C-PCM": 124.9}, "range_over_the_methods_kJ_per_mol": 28.3, "that_range_as_percent_of_ωB97M-V's_barrier": 22, "by_ωB97M-V_it_runs": "from the separate reactants to saddle 2", "its_parts_by_ωB97M-V_kJ_per_mol": {"energy_in_a_vacuum": 64.8, "the_continuum": 0.2, "zero_point_energy": 5.1, "thermal_enthalpy": -2.4, "minus_T_times_entropy": 62.9}, "the_same_rise_by_the_structures'_B3LYP-D4_kJ_per_mol": 155.9}, "rates": [{"celsius": 25, "barrier_by_ωB97M-V_kJ_per_mol": 130.6, "log10_of_the_rate_per_second_with_1_mol_per_L_of_etchant_with_its_parts_together": {"ωB97M-V": -10.1, "PBE0-D3(BJ)": -12.0, "r²SCAN-D4": -12.1, "LC-ωPBE-D3(BJ)": -14.0, "ωB97M-V in C-PCM": -9.1}}, {"celsius": 80, "barrier_by_ωB97M-V_kJ_per_mol": 141.3, "log10_of_the_rate_per_second_with_1_mol_per_L_of_etchant_with_its_parts_together": {"ωB97M-V": -8.0, "PBE0-D3(BJ)": -9.7, "r²SCAN-D4": -9.7, "LC-ωPBE-D3(BJ)": -11.4, "ωB97M-V in C-PCM": -7.2}}], "another_path": {"mechanism": "associative: the centre takes a new group, and the bond breaks afterwards", "points": ["the reactants' complex", "saddle 1", "intermediate 1", {"point": "held point 1", "what": "No lower saddle was found for this part, in which Si2–Si4 breaks. In its place this is the structure relaxed with Si2–Si4 held apart, from which DFT falls to the bonded side when it's let go.", "force_left_on_that_bond_eV_per_ang": 0.07, "free_energy_at_25_C_kJ_per_mol": {"ωB97M-V": 128.6, "PBE0-D3(BJ)": 138.6, "r²SCAN-D4": 140.8, "LC-ωPBE-D3(BJ)": 152.4, "ωB97M-V in C-PCM": 124.8}, "energy_without_thermal_terms_by_ωB97M-V_kJ_per_mol": 61.0, "centre": "Si2", "centre's_charge": 0.71, "centre's_neighbours": [{"atoms": "Si2–Si4", "group": "SiH₃, which leaves", "length_ang": 4.218, "bond_order": 0, "charge": -0.31}, {"atoms": "Si2–Si1", "group": "SiH₃", "length_ang": 2.353, "bond_order": 0.97, "charge": 0.37, "angle_from_the_leaving_atom": 63}, {"atoms": "Si2–Si3", "group": "SiH₃", "length_ang": 2.352, "bond_order": 0.97, "charge": 0.37, "angle_from_the_leaving_atom": 63}, {"atoms": "Si2–F5", "group": "F", "length_ang": 1.663, "bond_order": 0.58, "charge": -0.59, "hydrogen_bonds_accepted": 1, "angle_from_the_leaving_atom": 140}, {"atoms": "Si2–H13", "group": "H", "length_ang": 1.49, "bond_order": 0.93, "charge": -0.14, "angle_from_the_leaving_atom": 115}]}, {"point": "intermediate 3", "what": "an intermediate with the bond broken and a new group on the centre", "molecules": "Si₃H₇F + SiH₃⁻ + NH₄⁺ + 3 H₂O", "free_energy_at_25_C_kJ_per_mol": {"ωB97M-V": 115.0, "PBE0-D3(BJ)": 123.6, "r²SCAN-D4": 124.9, "LC-ωPBE-D3(BJ)": 140.2, "ωB97M-V in C-PCM": 109.4}, "energy_without_thermal_terms_by_ωB97M-V_kJ_per_mol": 46.8, "centre": "Si2", "centre's_charge": 0.67, "centre's_neighbours": [{"atoms": "Si2–Si4", "group": "SiH₃, which leaves", "length_ang": 3.519, "bond_order": 0.06, "charge": -0.21}, {"atoms": "Si2–Si1", "group": "SiH₃", "length_ang": 2.349, "bond_order": 0.97, "charge": 0.37, "angle_from_the_leaving_atom": 79}, {"atoms": "Si2–Si3", "group": "SiH₃", "length_ang": 2.35, "bond_order": 0.97, "charge": 0.38, "angle_from_the_leaving_atom": 87}, {"atoms": "Si2–F5", "group": "F", "length_ang": 1.681, "bond_order": 0.53, "charge": -0.6, "hydrogen_bonds_accepted": 1, "angle_from_the_leaving_atom": 163}, {"atoms": "Si2–H13", "group": "H", "length_ang": 1.476, "bond_order": 0.92, "charge": -0.15, "angle_from_the_leaving_atom": 63}], "imaginary_modes_counted_as_real_per_cm": ["7i"]}, {"point": "saddle 4", "what": "Between the two ends of its descents, H21 moves from N6 to O7 and H24 moves from O7 to Si4.", "unstable_mode_per_cm": "1210i", "that_mode_mostly_changes": ["O7–H24", "Si4–H24"], "free_energy_at_25_C_kJ_per_mol": {"ωB97M-V": 132.3, "PBE0-D3(BJ)": 139.1, "r²SCAN-D4": 128.9, "LC-ωPBE-D3(BJ)": 151.4, "ωB97M-V in C-PCM": 122.4}, "energy_without_thermal_terms_by_ωB97M-V_kJ_per_mol": 74.5, "centre": "Si2", "centre's_charge": 0.72, "centre's_neighbours": [{"atoms": "Si2–Si4", "group": "SiH₃, which leaves", "length_ang": 4.074, "bond_order": 0, "charge": 0.01}, {"atoms": "Si2–Si1", "group": "SiH₃", "length_ang": 2.352, "bond_order": 0.97, "charge": 0.36, "angle_from_the_leaving_atom": 74}, {"atoms": "Si2–Si3", "group": "SiH₃", "length_ang": 2.351, "bond_order": 0.97, "charge": 0.37, "angle_from_the_leaving_atom": 154}, {"atoms": "Si2–F5", "group": "F", "length_ang": 1.67, "bond_order": 0.55, "charge": -0.62, "hydrogen_bonds_accepted": 0, "angle_from_the_leaving_atom": 97}, {"atoms": "Si2–H13", "group": "H", "length_ang": 1.479, "bond_order": 0.92, "charge": -0.14, "angle_from_the_leaving_atom": 46}], "other_changing_bonds": [{"atoms": "Si4–H24", "length_ang": 1.832, "bond_order": 0.57}, {"atoms": "O7–H24", "length_ang": 1.258, "bond_order": 0.38}], "other_imaginary_modes_counted_as_real_per_cm": ["14i"]}, "the products' complex"], "barrier_at_25_C_kJ_per_mol": {"ωB97M-V": 132.3, "PBE0-D3(BJ)": 139.1, "r²SCAN-D4": 140.8, "LC-ωPBE-D3(BJ)": 152.4, "ωB97M-V in C-PCM": 124.8}}, "net_reaction": {"about": "That bond's reaction with the neutral reagent, between separate molecules in the continuum with no explicit water, each at 1 mol/L but for water, which is pure. Against eight measured equilibria, ωB97M-V's net reactions are 28 kJ/mol (109%) too favourable for the four in which HF replaces a borate's OH, and 6 (47%) off on average for the rest. Against the NBS tables (Wagman et al., J. Phys. Chem. Ref. Data 11, Suppl. 2, 1982), ωB97M-V in SMD hydrates a lone HF 14 kJ/mol (43%) too weakly, and a water 4 kJ/mol (16%) too strongly, which by itself makes the side with HF too high.", "smiles": "F + [SiH3][SiH]([SiH3])[SiH3] >> F[SiH]([SiH3])[SiH3] + [SiH4]", "free_energy_at_25_C_kJ_per_mol": {"ωB97M-V": -92.4, "PBE0-D3(BJ)": -68.5, "r²SCAN-D4": -85.0, "LC-ωPBE-D3(BJ)": -76.4, "CCSD(T)": -84.6, "ωB97M-V in C-PCM": -93.7}, "energy_without_thermal_terms_by_ωB97M-V_kJ_per_mol": -83.6}, "other_saddles_or_held_points": {"about": "These are the structures' own B3LYP-D4 energies, with no thermal terms, above the reactants' complex. None is on the paths above.", "list": [{"between": ["the reactants' complex", "an adduct"], "is_a_saddle": true, "energy_kJ_per_mol": 86.1, "changing_bonds_ang": ["Si–O 2.06", "F–H 1.17", "O–H 1.18", "O–H 1.08", "O–H 1.39"]}, {"between": ["intermediate 3", "intermediate 2"], "is_a_saddle": false, "energy_kJ_per_mol": 110.4, "changing_bonds_ang": ["Si–O 3.37"]}, {"between": ["the reactants' complex", "intermediate 2"], "is_a_saddle": true, "energy_kJ_per_mol": 112.3, "changing_bonds_ang": ["Si–Si 4.09", "Si–O 3.18"]}, {"between": ["an adduct", "a side reaction's product"], "is_a_saddle": false, "energy_kJ_per_mol": 140.3, "changing_bonds_ang": ["Si–Si 4.62"]}]}, "starts_in_the_search": 8929, "series": ["Si–SiH₃, with H or SiH₃ on the centre, in which what changes is the number of SiH₃ groups on the centre", "SiH–SiH₃, with SiH₃ or GeH₃ on the centre, in which what changes is the number of GeH₃ groups on the centre", "MH with three M′H₃ groups, one of which leaves, in which what changes is the elements M and M′", "SiH–SiH₃, with SiH₃ or OSiH₃ on the centre, in which what changes is the number of OSiH₃ groups on the centre", "SiH(SiH₃)₂–SiH₃ with each etchant"], "structures_ang": {"the separate cluster": ["Si -0.854 -2.035 -0.219", "Si -0.554 0.232 0.304", "Si -0.176 1.452 -1.663", "Si 1.281 0.477 1.745", "H 0.366 -2.557 -0.890", "H -1.093 -2.835 1.012", "H -2.010 -2.222 -1.136", "H -1.780 0.748 0.977", "H 1.048 0.942 -2.337", "H 0.017 2.896 -1.365", "H -1.322 1.314 -2.602", "H 1.491 1.907 2.096", "H 1.077 -0.292 3.001", "H 2.510 -0.028 1.078"], "the reactants' complex": ["Si 0.194 -1.209 2.766", "Si -1.570 0.000 1.803", "Si -2.235 -0.972 -0.228", "Si -0.992 2.254 1.507", "F 0.769 0.167 0.117", "N 0.403 1.215 -2.258", "O 0.492 -1.362 -3.480", "O 1.563 -2.021 -1.047", "O 2.937 1.394 0.922", "H 0.661 -2.303 1.876", "H -0.247 -1.846 4.041", "H 1.348 -0.334 3.095", "H -2.739 -0.061 2.735", "H -1.443 -2.191 -0.533", "H -2.086 -0.025 -1.363", "H -3.669 -1.375 -0.178", "H -1.004 2.643 0.074", "H 0.352 2.553 2.068", "H -1.965 3.142 2.207", "H -0.481 1.727 -2.333", "H 0.548 0.880 -1.260", "H 1.171 1.829 -2.545", "H 0.376 0.369 -2.869", "H -0.390 -1.754 -3.562", "H 0.851 -1.713 -2.625", "H 1.153 -2.775 -0.599", "H 1.259 -1.220 -0.536", "H 2.639 2.058 1.561", "H 2.105 0.928 0.645"], "saddle 1": ["Si 3.934 1.067 -0.182", "Si 1.828 0.642 -1.294", "Si 0.807 2.650 -0.644", "Si 1.315 -1.288 -0.070", "F -0.010 0.293 -2.341", "N -1.853 0.374 1.733", "O -2.170 0.190 -1.039", "O -2.900 -2.402 -0.512", "O -2.035 -2.418 2.085", "H 4.928 -0.050 -0.287", "H 3.802 1.323 1.289", "H 4.650 2.271 -0.714", "H 2.392 0.510 -2.663", "H -0.224 3.169 -1.582", "H 0.147 2.454 0.678", "H 1.811 3.736 -0.449", "H 0.903 -0.879 1.303", "H 0.233 -2.145 -0.621", "H 2.521 -2.150 0.092", "H -0.956 0.786 2.007", "H -1.966 0.433 0.691", "H -1.879 -0.638 2.003", "H -2.612 0.882 2.198", "H -1.318 0.252 -1.583", "H -2.818 0.757 -1.483", "H -2.647 -1.483 -0.781", "H -2.414 -2.983 -1.115", "H -2.312 -2.526 1.140", "H -1.158 -2.827 2.140"], "intermediate 1": ["Si 3.802 1.061 -0.127", "Si 1.692 0.618 -1.349", "Si 0.803 2.648 -0.588", "Si 1.321 -1.301 -0.053", "F 0.128 0.273 -2.394", "N -1.807 0.399 1.674", "O -2.146 0.164 -1.116", "O -2.931 -2.413 -0.525", "O -2.054 -2.373 2.069", "H 4.830 -0.022 -0.297", "H 3.722 1.239 1.364", "H 4.517 2.299 -0.591", "H 2.452 0.543 -2.630", "H -0.532 3.037 -1.127", "H 0.661 2.580 0.897", "H 1.728 3.783 -0.872", "H 1.085 -0.887 1.360", "H 0.169 -2.159 -0.449", "H 2.527 -2.179 -0.040", "H -0.904 0.795 1.955", "H -1.915 0.450 0.633", "H -1.858 -0.611 1.954", "H -2.560 0.927 2.128", "H -1.305 0.227 -1.645", "H -2.784 0.743 -1.560", "H -2.655 -1.511 -0.819", "H -2.461 -3.024 -1.112", "H -2.338 -2.503 1.129", "H -1.186 -2.801 2.132"], "saddle 2": ["Si -0.359 -0.023 1.700", "Si 0.139 -1.222 -0.261", "Si 2.216 -2.289 -0.546", "Si 3.355 0.327 1.757", "F -0.963 -2.485 -0.206", "N -3.241 1.322 -0.644", "O -3.519 -1.482 -0.965", "O 1.721 1.453 -0.899", "O -0.781 2.517 -1.243", "H -0.016 1.414 1.623", "H -1.840 -0.125 1.876", "H 0.273 -0.645 2.889", "H -0.269 -0.496 -1.488", "H 3.161 -1.462 -1.333", "H 2.827 -2.685 0.746", "H 1.947 -3.537 -1.321", "H 3.642 1.501 2.693", "H 3.119 -0.724 2.833", "H 4.807 -0.034 1.448", "H -3.294 0.283 -0.762", "H -3.942 1.767 -1.246", "H -2.289 1.691 -0.892", "H -3.451 1.560 0.332", "H -4.245 -1.804 -0.407", "H -2.739 -1.988 -0.674", "H 2.187 1.072 -0.089", "H 2.213 1.109 -1.660", "H -0.767 2.885 -2.139", "H 0.107 2.101 -1.122"], "intermediate 2": ["Si -2.605 0.149 -1.832", "Si -2.181 -0.685 0.321", "Si -0.770 0.305 1.921", "Si -0.358 3.267 -0.540", "F -3.652 -0.301 1.078", "N 3.114 -0.749 0.537", "O 1.523 0.663 -1.279", "O -0.208 -1.417 -0.800", "O 1.282 -2.895 1.037", "H -3.083 -0.979 -2.683", "H -3.690 1.166 -1.804", "H -1.416 0.739 -2.490", "H -2.258 -2.162 0.427", "H 0.663 0.370 1.560", "H -1.248 1.668 2.270", "H -0.880 -0.520 3.162", "H -0.569 4.315 -1.635", "H -1.833 2.941 -0.324", "H -0.214 4.249 0.623", "H 3.318 -0.207 1.384", "H 3.997 -1.067 0.124", "H 2.591 -0.150 -0.148", "H 2.524 -1.572 0.785", "H 0.998 1.500 -1.026", "H 1.821 0.811 -2.190", "H 0.297 -2.006 -0.197", "H 0.417 -0.685 -1.029", "H 0.875 -2.941 1.918", "H 1.543 -3.806 0.830"], "saddle 3": ["Si -0.234 -0.036 1.704", "Si 0.143 -1.060 -0.379", "Si 2.058 -2.393 -0.671", "Si 3.712 0.885 0.966", "F -0.925 -2.400 0.043", "N -3.352 1.286 -0.471", "O -3.514 -1.531 -0.259", "O 1.256 0.643 -0.927", "O -0.829 2.481 -0.876", "H 0.377 1.305 1.877", "H -1.702 0.096 1.931", "H 0.291 -0.928 2.774", "H -0.652 -0.685 -1.570", "H 2.949 -1.874 -1.743", "H 2.847 -2.448 0.589", "H 1.683 -3.792 -1.022", "H 4.161 2.247 1.468", "H 3.551 0.178 2.300", "H 5.061 0.321 0.555", "H -3.725 1.657 0.409", "H -2.386 1.668 -0.621", "H -3.959 1.592 -1.239", "H -3.351 0.238 -0.427", "H -3.898 -1.932 -1.053", "H -2.633 -1.950 -0.163", "H 2.164 0.779 -0.282", "H 1.588 0.621 -1.842", "H -0.652 3.127 -0.176", "H -0.030 1.903 -0.896"], "the products' complex": ["Si -0.056 0.124 1.597", "Si 0.194 -0.665 -0.611", "Si 2.018 -2.075 -1.071", "Si 4.015 0.474 1.427", "F -0.693 -2.247 0.036", "N -3.521 1.125 -0.269", "O -3.269 -1.656 0.147", "O 0.838 0.858 -1.323", "O -1.250 2.543 -1.150", "H 0.298 -0.903 2.616", "H 0.781 1.326 1.885", "H -1.468 0.523 1.876", "H -0.935 -0.601 -1.573", "H 3.284 -1.329 -1.335", "H 2.299 -3.024 0.042", "H 1.759 -2.908 -2.283", "H 4.117 1.288 2.663", "H 3.110 -0.675 1.664", "H 5.359 -0.024 1.044", "H -3.778 1.528 0.639", "H -2.652 1.599 -0.621", "H -4.288 1.292 -0.929", "H -3.381 0.090 -0.156", "H -2.323 -1.945 0.091", "H -3.729 -2.163 -0.539", "H 3.467 1.309 0.330", "H 1.645 1.210 -0.918", "H -0.435 1.980 -1.264", "H -1.407 2.945 -2.018"], "held point 1": ["Si 0.559 1.980 0.821", "Si 2.523 0.705 0.591", "Si 2.881 -0.763 -1.212", "Si 0.142 1.240 -2.848", "F 2.602 -0.252 1.949", "N -1.056 -1.258 -0.749", "O -3.370 -0.133 0.583", "O 0.201 -1.954 1.728", "O -1.896 -0.622 2.906", "H 0.602 2.565 2.193", "H -0.677 1.177 0.705", "H 0.553 3.097 -0.154", "H 3.694 1.619 0.704", "H 4.117 -1.531 -0.879", "H 3.130 -0.017 -2.469", "H 1.776 -1.735 -1.383", "H 0.287 0.740 -4.287", "H 1.295 2.238 -2.891", "H -0.979 2.247 -3.117", "H -0.468 -1.528 0.069", "H -1.223 -2.078 -1.341", "H -1.958 -0.893 -0.391", "H -0.583 -0.503 -1.328", "H -3.510 0.809 0.395", "H -4.248 -0.539 0.503", "H 1.031 -1.533 2.006", "H -0.508 -1.490 2.237", "H -2.431 -1.145 3.521", "H -2.486 -0.442 2.139"], "intermediate 3": ["Si -1.304 -1.773 -1.550", "Si -1.543 0.113 -0.169", "Si -3.007 1.758 -0.992", "Si 0.807 1.275 -2.517", "F -2.260 -0.465 1.237", "N 1.681 0.998 2.403", "O 2.563 -0.112 -0.046", "O 1.268 -2.368 0.934", "O -0.039 -1.158 3.012", "H -1.713 -3.008 -0.827", "H -2.195 -1.618 -2.730", "H 0.089 -1.944 -2.031", "H -0.282 0.669 0.359", "H -3.407 1.440 -2.387", "H -4.242 1.828 -0.161", "H -2.364 3.097 -0.972", "H -0.613 0.876 -2.026", "H 0.452 2.745 -2.729", "H 0.561 0.825 -3.956", "H 2.089 0.676 1.494", "H 2.423 1.121 3.099", "H 0.996 0.273 2.730", "H 1.199 1.893 2.264", "H 2.142 0.324 -0.850", "H 3.509 -0.175 -0.255", "H 1.938 -3.025 1.175", "H 1.772 -1.619 0.536", "H -0.920 -0.956 2.653", "H 0.400 -1.688 2.301"], "saddle 4": ["Si -0.792 0.788 1.673", "Si -2.141 -0.650 0.389", "Si -2.010 -2.912 1.016", "Si -1.304 2.560 -1.977", "F -3.693 -0.195 0.804", "N 3.061 0.978 -0.001", "O 1.103 0.630 -1.844", "O 0.307 -1.391 -0.373", "O 2.403 -1.427 1.390", "H 0.289 1.435 0.895", "H -1.638 1.849 2.284", "H -0.170 0.012 2.780", "H -2.130 -0.423 -1.073", "H -3.309 -3.379 1.574", "H -1.670 -3.776 -0.146", "H -0.967 -3.101 2.057", "H -1.077 4.037 -2.231", "H -2.394 2.260 -2.983", "H -2.108 2.610 -0.695", "H 4.011 0.985 -0.387", "H 2.341 0.908 -0.786", "H 2.912 1.839 0.534", "H 2.937 0.151 0.624", "H 0.142 1.437 -1.937", "H 1.357 0.429 -2.759", "H 0.276 -2.184 -0.929", "H 0.605 -0.650 -0.994", "H 2.053 -1.315 2.287", "H 1.606 -1.507 0.810"]}, "run_times": ["search by a learned potential (OrbMol-v2) plus a model of solvation (29 atoms): 1,236 s on 32 vCPUs (AMD EPYC).", "convergence of saddles, with the descents to their ends, by B3LYP-D4 in C-PCM water, in PySCF, 11 runs (29 atoms): 379 to 1,871 s each on 8 vCPUs (AMD EPYC, Intel Xeon).", "relaxation of the lowest candidates by B3LYP-D4 in C-PCM water, in PySCF, 6 runs (29 atoms): 101 to 537 s each on 8 vCPUs (AMD EPYC, Intel Xeon).", "vibrations by B3LYP-D4 in C-PCM water, in PySCF, 11 runs (14 to 29 atoms): 98 to 1,045 s each on 16 vCPUs (AMD EPYC).", "def2-TZVPD single points in PySCF, in four functionals in SMD water, and in ωB97M-V also in C-PCM and a vacuum, 18 runs (2 to 29 atoms): 11 to 1,005 s each on 4 vCPUs (AMD EPYC).", "search by a learned potential (OrbMol-v2) plus a model of solvation, 3 runs (11 to 15 atoms): 21 to 397 s each on 16 vCPUs (AMD EPYC).", "relaxation of the lowest candidates by B3LYP-D4 in C-PCM water, in PySCF, 5 runs (2 to 15 atoms): 12 to 152 s each on 4 vCPUs (AMD EPYC).", "vibrations by B3LYP-D4 in C-PCM water, in PySCF, 4 runs (2 to 15 atoms): 7 to 250 s each on 4 vCPUs (AMD EPYC).", "search by a learned potential (OrbMol-v2) plus a model of solvation, 2 runs (2 to 5 atoms): 11 to 16 s each on 4 vCPUs (AMD EPYC)."]}